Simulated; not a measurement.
{"step": "CH2CCHCC* → CHCCHCC* + H*", "face": "NiAl(110)", "about": "Part of a network of reactions for the thermal atomic layer deposition of NiAl on itself. The slab was cut from the crystal at rev-vdW-DF2's lattice (a = 2.881 Å), and is 6.2 Å thick, with its lowest 50% of atoms held and Al and Ni outermost. In rev-vdW-DF2 it had the lowest surface energy of 8 endings of 5 low-index faces that aren't polar, each in its smallest cell, at chemical potentials midway between those of the film's equilibria with its two neighbouring solids. In rev-vdW-DF2's tests of this slab with Cl, CO and an adatom, a finer k-mesh than the energies' moved an energy of adsorption by up to 0.02 eV (1.2%), a wider cell (where the site was the same) by 0.01 eV (1.1%), and more held layers by 0.04 eV (2.9%), where the percentages are of those energies' mean size.", "method": "Plane-wave PAW DFT in our DFT code. rev-vdW-DF2 made the structures and vibrations, from starts that learned potentials proposed, and r²SCAN+rVV10, optB88-vdW and RPBE are single points on those structures. optB88-vdW is close kin to rev-vdW-DF2, so their agreement shows little, and RPBE has no dispersion, so it binds large fragments too weakly. A star marks what is adsorbed. Each fragment is alone in its cell on a clean face, where a film that grows is crowded and rough. Energies are electronic, with no zero-point energy unless they say so. The slab is Al32Ni32, with its lowest 32 atoms held, in a cell of 0.94 nm² by 22.5 Å, with a dipole correction. Its k-mesh is 2×2 shifted for structures and 3×3 for energies, which are extrapolated from a Gaussian smearing of 0.2 eV. Each energy had a search for lower electronic states. rev-vdW-DF2's also tested for a magnet, and the other methods have spin only where it found one. Wavenumbers are with the slab held still, so by the reduced mass the stretch of a bond to one of its atoms is too low, by up to about half where that atom is much the lighter. Reactants and products are each at their lowest found, and apart, from runs that aren't among those timed here. Atoms count as bonded within 1.22 times the sum of their covalent radii plus 0.1 Å, and hollows of different stacking aren't told apart.", "search": "The learned potential PET-MAD began 18 scans and 40 guesses with the bonds half made, and refined the lowest, which it also tried at 24 other places. Another learned potential climbed from 32 copies of the lowest tops. DFT tried 1 of the lowest paths, and a lower one may exist. Moves between sites and conformers are taken to be faster than the step. One calculator jumped between all these structures, which is the likely cause of any warning on its trajectory's energy.", "known_errors": ["Against 15 barriers of small molecules on Ru, Rh, Ir and NiAl, derived from measurements (three are those of functionals that match molecular beams, one of them RPBE), the mean absolute error was 0.41 eV (46% of the mean size) in rev-vdW-DF2, 0.50 (55%) in r²SCAN+rVV10, 0.35 (39%) in optB88-vdW and 0.16 (18%) in RPBE. On average rev-vdW-DF2 put the 7 from the gas 0.56 eV (77%) too low, the 5 splittings on the surface 0.29 eV (31%) too low and the 3 recombinations 0.28 eV (22%) too high. In rev-vdW-DF2, 29 differences between them of over 0.2 eV (0.87 on average) were 58% off, and 86% had the right sign. So rev-vdW-DF2 missed our pass mark (0.2 eV and 25%, with differences under 50% off and 85% right in sign). RPBE met it. Trends between faces are barely tested. No measured case had a halogen, a precursor or a large ligand, or was on Mo or a silicide.", "A random 162 steps were searched again on PET-MAD alone, about three times as hard and from another seed. In rev-vdW-DF2 its top was over 0.1 eV lower (about 14% of a typical barrier) in 24, and that much higher in 11. Only 10 of the lower ones were converged saddles that lead to the products, and those were at most 0.5 eV lower.", "As a test of the program alone, VASP made r²SCAN+rVV10 single points on the same structures for 1099 steps of smaller fragments without spin. Its barriers differed from our DFT code's by a mean 0.004 eV (0.6% of their mean size), and by at most 0.03."], "outcome": "The top is a saddle that was converged on DFT's forces, with a negative curvature along its mode. DFT relaxations from its two sides gave the structures before and after it. Those could stop at 0.05 eV/Å, so either may be a shelf and no true minimum.", "top_above_the_reactants_eV": {"rev-vdW-DF2": 1.13, "r²SCAN+rVV10": 1.09, "optB88-vdW": 1.24, "RPBE": 1.23, "range": "0.15 eV, 13% of their mean size (0.15 eV without RPBE)"}, "reaction_energy_eV": {"rev-vdW-DF2": 0.68, "r²SCAN+rVV10": 0.62, "optB88-vdW": 0.75, "RPBE": 0.68, "range": "0.13 eV, 19% of their mean size (0.13 eV without RPBE)", "signs": "agree"}, "rates": {"about": "By transition-state theory, at kT/h over the highest in free energy of the top and the two sides, with no tunnelling, diffusion or count of equivalent paths. Where two fragments meet, a constant is per site, and is to be multiplied by both coverages. The adsorbate's atoms vibrate harmonically on a rigid slab, with imaginary modes and those under 50 cm⁻¹ raised to that, which understates the entropy of what is loosely bound.", "°C": [200, 300, 400], "forward": {"rev-vdW-DF2_zero_point_change_to_the_top_eV": -0.18, "rev-vdW-DF2_prefactor_over_the_top_at_300_°C_per_s": "9.3e+12", "log10_rate_constant_per_s": {"rev-vdW-DF2": [2.7, 4.6, 5.9], "r²SCAN+rVV10": [3.1, 4.9, 6.2], "optB88-vdW": [1.6, 3.6, 5.1], "RPBE": [1.7, 3.7, 5.2], "range": [1.5, 1.3, 1.1], "range_without_RPBE": [1.5, 1.3, 1.1]}}, "backward": {"rev-vdW-DF2_zero_point_change_to_the_top_eV": -0.01, "rev-vdW-DF2_prefactor_over_the_top_at_300_°C_per_s": "3.6e+12", "log10_rate_constant_per_s": {"rev-vdW-DF2": [7.8, 8.6, 9.2], "r²SCAN+rVV10": [7.6, 8.5, 9.1], "optB88-vdW": [7.4, 8.3, 9.0], "RPBE": [6.7, 7.8, 8.5], "range": [1.1, 0.8, 0.7], "range_without_RPBE": [0.4, 0.3, 0.2]}}}, "in_rev-vdW-DF2": {"apart": {"CH2CCHCC*": "C to 1 Al and 2 Ni; C to 1 Al and 1 Ni (×2); C to 1 Al; C to 1 Ni", "CHCCHCC*": "C to 1 Al and 2 Ni; C to 1 Ni; C to 1 Al and 1 Ni (×2)", "H*": "H to 1 Al and 2 Ni"}, "along_the_path": {"before": {"eV_against_the_top_on_the_structures_mesh": -1.15, "parting_C6–H7_Å": 1.09, "bonded": "C to 1 Al and 2 Ni; C to 1 Al and 1 Ni (×2); C to 1 Al; C to 1 Ni"}, "top": {"eV_against_the_top_on_the_structures_mesh": 0.0, "parting_C6–H7_Å": 1.8, "bonded": "C to 2 Al and 2 Ni; C to 1 Al and 1 Ni (×2); C to 1 Al; C to 1 Al and 2 Ni; H to 1 Ni"}, "after": {"eV_against_the_top_on_the_structures_mesh": -0.48, "parting_C6–H7_Å": 3.18, "bonded": "C to 2 Al and 2 Ni; C to 1 Al and 1 Ni (×2); C to 1 Al; C to 1 Al and 2 Ni; H to 1 Al and 2 Ni"}}, "at_the_top": {"bonds_to_the_slab_Å": {"C1–Ni(s)": [1.95, 2.03], "C1–Al(s)": [2.1, 2.42], "C2–Ni(s)": [2.01], "C2–Al(s)": [2.17], "C3–Al(s)": [2.4], "C5–Al(s)": [1.95], "C5–Ni(s)": [2.04], "C6–Ni(s)": [2.09, 2.1], "C6–Al(s)": [2.4], "H7–Ni(s)": [1.49]}, "own_bonds_Å": {"C1–C2": 1.35, "C2–C3": 1.41, "C3–H4": 1.1, "C3–C5": 1.46, "C5–C6": 1.42, "C6–H8": 1.1}, "bader_charge_e": -2.59, "bader_charges_e": {"C1": -0.82, "C2": -0.52, "C3": -0.11, "H4": 0.07, "C5": -0.69, "C6": -0.47, "H7": -0.08, "H8": 0.04}, "work_function_eV": {"clean": 4.89, "with_it": 4.44}, "d_band_centre_of_the_bonded_atoms_when_clean_eV": -1.53, "largest_move_of_a_slab_atom_Å": 0.31, "wavenumbers_cm-1": "686i 196 216 281 311 338 393 419 432 458 501 538 575 745 845 959 1002 1100 1203 1309 1519 1890 2951 3000", "structure_Å": "C1 0.00 0.00 1.02; C2 0.26 -1.26 1.44; C3 1.13 -2.23 1.97; H4 1.75 -1.99 2.84; C5 1.13 -3.53 1.31; C6 1.82 -4.77 1.41; H7 0.49 -5.97 1.47; H8 2.38 -5.06 2.32; Al(s) -1.56 1.04 0.09; Al(s) 1.81 -1.18 -0.08; Ni(s) 1.02 1.28 -0.03; Ni(s) -0.97 -1.35 -0.14; Al(s) -0.17 -3.60 -0.14; Ni(s) 2.57 -3.58 -0.14; Al(s) 3.41 -5.88 0.00; Ni(s) 0.94 -6.12 0.06"}}, "run_times": ["a search for a fragment's poses with the learned potential PET-MAD (72 atoms): 386 s on 16 vCPUs (AMD EPYC).", "a search for a step's saddles with the learned potential PET-MAD (72 atoms): 730 s on 16 vCPUs (AMD EPYC).", "rev-vdW-DF2 search for a saddle and its ends in our DFT code, with the learned potential PET-MAD choosing the steps (72 atoms): 386 s on 16 vCPUs (AMD EPYC).", "rev-vdW-DF2 relaxation of a slab in our DFT code (64 atoms): 23 s on 16 vCPUs (AMD EPYC).", "rev-vdW-DF2 single point on a slab in our DFT code, with a search for lower electronic states, 3 runs (64 to 72 atoms): 11 to 230 s each on 16 vCPUs (AMD EPYC).", "r²SCAN+rVV10 single point on a slab in our DFT code, with a search for lower electronic states, 2 runs (64 to 72 atoms): 71 to 91 s each on 16 vCPUs (AMD EPYC).", "optB88-vdW single point on a slab in our DFT code, with a search for lower electronic states, 2 runs (64 to 72 atoms): 18 to 38 s each on 16 vCPUs (AMD EPYC).", "RPBE single point on a slab in our DFT code, with a search for lower electronic states, 2 runs (64 to 72 atoms): 17 to 26 s each on 16 vCPUs (AMD EPYC).", "searches for saddles and their ends with a learned potential, and not DFT (72 atoms): 6 s on one shared H100.", "rev-vdW-DF2 force constants of an adsorbate by finite differences in our DFT code, 2 runs (72 atoms): 226 to 227 s each on 16 vCPUs (AMD EPYC)."]}